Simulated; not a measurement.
{"formula": "Fe(AsF3)2(AsF6)2", "space_group": "P2_1/c", "property": "electronic permittivity and Born charges", "method": {"name": "HSE06 perturbation theory, with the ions held, on the structure from r²SCAN+U+rVV10 (U = 2.5 eV on Fe), in its magnetic order", "program": "dft", "known_error": "In our tests of HSE06 on 15 magnetic insulators, beside four in which it gave no value or didn't finish, the electronic permittivity was typically 6% from the measured one, and no crystal's mean error was much over 10%, except in two compounds of Eu, whose values were 20 and 51% too high, but no tested crystal was made of layers or chains."}, "notes": ["The indices and the reflectance, at normal incidence, hold well below the gap and above the vibrations, and the polarisability is by Clausius and Mossotti's relation. A single permittivity is a mean over directions, and the single index and the reflectance follow from the mean electronic permittivity. The principal indices are listed lowest first, and the birefringence is their spread.", "Tensors have x along a and y in the plane of a and b, and a Born tensor is that of the atom at its site's listed position, with a row for each direction of the field. An element's sites are numbered in the structure's order.", "The structure's stability wasn't tested in HSE06.", "The remaining notes are on the crystal's structure and ground state.", "In our tests on five chlorides and bromides, the gap in r²SCAN with a U was up to 1.5 eV too narrow. We have tested no fluoride, whose gap may be several eV too narrow.", "r²SCAN+U+rVV10 can choose the wrong magnetic order, or give one to a crystal that really has none."], "caution": "The crystal's structure or ground state is in some doubt; see the notes after the results.", "structure": {"cell": {"a": 7.181, "b": 12.197, "c": 9.791, "beta": 133.18}, "sites": [["Fe", "2a", 0, 0, 0], ["As", "2b", 0.5, 0, 0], ["As", "2d", 0.5, 0, 0.5], ["As", "4e", 0.0916, 0.2064, 0.5298], ["F", "4e", 0.0496, 0.7515, 0.6902], ["F", "4e", 0.0353, 0.1593, 0.0791], ["F", "4e", 0.2086, 0.0424, 0.9334], ["F", "4e", 0.2133, 0.0452, 0.4257], ["F", "4e", 0.337, 0.5431, 0.7681], ["F", "4e", 0.3284, 0.5437, 0.2741], ["F", "4e", 0.393, 0.2446, 0.6326], ["F", "4e", 0.4508, 0.6261, 0.0467], ["F", "4e", 0.5264, 0.1273, 0.9399]], "relaxed_in": "r²SCAN+U+rVV10 (U = 2.5 eV on Fe)", "starting_structure": "a calculated one from the Materials Project"}, "values": {"electronic_permittivity": 2.11, "refractive_index": 1.45, "principal_refractive_indices": [1.451, 1.455, 1.457], "birefringence": 0.006, "reflectance_below_the_gap": 0.034, "electronic_polarisability_Å3_per_formula_unit": 20.2, "electronic_permittivity_tensor": [[2.1, 0, 0], [0, 2.12, 0], [0, 0, 2.12]], "born_charges_e": [{"site": "Fe", "mean": 2.4, "tensor": [[2.36, 0.36, -0.02], [-0.11, 2.55, 0.27], [0.2, -0.09, 2.29]]}, {"site": "As1", "mean": 4.07, "tensor": [[4.58, -0.3, 0.22], [-0.02, 3.72, 0], [-0.16, -0.13, 3.92]]}, {"site": "As2", "mean": 4.1, "tensor": [[4.04, -0.15, 0.1], [-0.5, 3.76, -0.24], [-0.25, 0.23, 4.51]]}, {"site": "As3", "mean": 2.75, "tensor": [[2.55, -0.32, -0.05], [-0.4, 3.07, 0.14], [0.04, 0.07, 2.62]]}, {"site": "F1", "mean": -0.78, "tensor": [[-0.49, -0.1, 0.19], [-0.07, -0.56, 0.13], [0.36, 0.41, -1.28]]}, {"site": "F2", "mean": -1.1, "tensor": [[-0.61, -0.63, 0.09], [-0.29, -2.18, 0.02], [0.09, 0.16, -0.49]]}, {"site": "F3", "mean": -1.01, "tensor": [[-1.8, 0.13, -0.09], [0.13, -0.64, 0.03], [-0.07, 0.05, -0.61]]}, {"site": "F4", "mean": -0.95, "tensor": [[-1.28, 0.37, -0.11], [0.5, -0.87, 0.04], [-0.06, -0.01, -0.7]]}, {"site": "F5", "mean": -1.0, "tensor": [[-0.62, -0.04, 0.02], [-0.09, -0.63, 0.09], [0.02, 0.12, -1.73]]}, {"site": "F6", "mean": -0.85, "tensor": [[-0.67, -0.03, 0.04], [0, -0.69, 0.19], [0.08, 0.17, -1.17]]}, {"site": "F7", "mean": -0.75, "tensor": [[-1.13, -0.31, -0.29], [-0.09, -0.54, -0.02], [-0.48, -0.18, -0.58]]}, {"site": "F8", "mean": -0.79, "tensor": [[-0.71, 0.16, 0.02], [0.14, -0.97, -0.13], [0.05, -0.08, -0.67]]}, {"site": "F9", "mean": -0.82, "tensor": [[-0.72, -0.13, 0.03], [-0.15, -1.01, 0.18], [0.06, 0.19, -0.74]]}]}, "ground_state": {"method": "r²SCAN+U+rVV10", "program": "dft", "energy_above_hull_meV_per_atom": 4, "magnetic_order": "ferromagnetic", "kind_of_order_is_decided_in_this_method": false}, "notes_on_the_results": {"notes": ["Light that passes straight through the layers has indices of 1.451 and 1.455, which differ by 0.005.", "The remaining notes are on the crystal's structure and ground state.", "The magnetic order is undecided, since the lowest states are too close to rank with confidence. The spins lie 7.2 Å or more apart and hardly couple, so they would be paramagnetic at all but the lowest temperatures.", "The gap depends on the order: in r²SCAN+U+rVV10 and on the same k-points, another state, with opposed spins and no net moment, has a gap that is 0.07 eV wider."]}, "run_times": {"this_property": ["HSE06 single point (46 atoms, 4 k-points, spin-polarised): 13 min on 16 vCPUs (Intel Xeon).", "HSE06 DFPT permittivity and Born charges with their ground state (46 atoms, 4 k-points, further k-points of its own for the field's response, spin-polarised): 30 min on 32 vCPUs (Intel Xeon).", "Together these used 19 vCPU-hours."]}}